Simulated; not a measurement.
{"formula": "NdTeO3Br", "space_group": "P4/nmm", "property": "relaxed structure and formation energy", "method": {"name": "r²SCAN+rVV10", "program": "our DFT code", "known_error": "On layered crystals in our tests, it missed measured formation enthalpies by 0.08 eV per atom and volumes by 1.9% on average. Its competing phases and elements may have used any of our builds. Put on one zero, their energies agreed within 0.13 meV per atom in nine of ten, but about one magnetic run in fifty ended in another state."}, "notes": ["The values with spin–orbit coupling rest on a further run, with no atom moved. All the others leave it out. In our tests on six compounds, our DFT code and VASP differed by 0.01 eV per atom on average in the coupling's effect on the formation energy.", "The hull is built from a list of measured and predicted phases of these elements, in the same method. Most of those were relaxed by a learned potential and then loosely by DFT, which in a few left the potential's cell as it was.", "A label such as Nd1 counts that element's sites, in the structure's order.", "Nd is calculated as trivalent, with its 4f electrons held in the core, so their moment and levels are left out. Its PAW file is pslibrary's, regenerated with an added f projector that was set by agreement with VASP.", "Holding 4f in the core leaves false steps in formation energy from one lanthanide to the next. In our tests against measurement, and relative to La₂O₃, the sesquioxides in plain r²SCAN are bound too weakly by 0.4 eV for each Pr, 0.25 for Nd and 0.1 for Sm, and too strongly by up to 0.1 for Tb to Er and 0.2 for Tm. Gd's and Lu's, with 4f in the valence, are 0.15 and 0.2 too weak on that scale. The steps are smaller in alloys. The energy above the hull mostly cancels these steps. A frozen 4f shell overstates the lanthanides' contraction. In our r²SCAN tests against measured cells, insulators' volumes were typically 2% too large with Pr or Nd and 1 to 2% too small with Dy to Tm, against 0.5% too large with Y, La or Lu.", "Its values with spin–orbit coupling are our DFT code's without it, plus the changes that VASP finds in r²SCAN, since our DFT code can't add it with our PAW files that hold 4f electrons in the core."], "caution": "Some of these results are doubtful; see the notes after them.", "values": {"formation_energy_eV_per_atom": -2.126, "energy_above_hull_meV_per_atom": 102, "band_gap_eV": 0.59, "gap_is_direct": false, "least_direct_gap_eV": 0.94, "density_g_per_cm3": 6.66, "volume_Å3_per_atom": 16.62, "magnetic_order_without_4f_moments": "none", "formation_energy_with_spin_orbit_eV_per_atom": -2.114, "band_gap_with_spin_orbit_eV": 0.55, "least_direct_gap_with_spin_orbit_eV": 0.77, "dimensions_of_bonding": 2, "is_polar": false, "nearest_neighbours_Å": {"Te–O": 1.98, "Nd–O": 2.31, "Nd–Br": 3.19, "Te–Br": 3.23}, "neighbours": {"Nd1": "4 O at 2.31 Å and 4 Br at 3.19 Å [NdO₄Br₄ square antiprism]", "Nd2": "12 O (4 at 2.52, 4 at 2.63 and 4 at 2.76 Å) [NdO₁₂ cuboctahedron]", "Te1": "5 O (1 at 1.98 and 4 at 2.00 Å)", "Te2": "4 O at 2.15 Å and 4 Br at 3.23 Å", "Br1": "4 Te at 3.23 Å", "Br2": "4 Nd at 3.19 Å", "O1": "4 Nd at 2.31 Å", "O2": "1 Te at 1.98 Å and 4 Nd at 2.76 Å", "O3 and O4": "2 Te at 2.00 to 2.15 Å (129 to 152° apart) and 2 Nd at 2.52 to 2.63 Å"}, "shortest_distances_of_other_pairs_Å": {"Nd–Nd": 3.71}, "lowest_mixture_of_other_formulas": [{"formula": "NdTe2O5Br", "space_group": "I4/mmm", "share_of_atoms": 0.75, "formation_energy_eV_per_atom": -1.901, "structure_is_from": "the Materials Project"}, {"formula": "NdOBr", "space_group": "P4/nmm", "share_of_atoms": 0.25, "formation_energy_eV_per_atom": -3.212, "structure_is_from": "the Materials Project"}], "energy_above_that_mixture_meV_per_atom": 102}, "measured": ["Measured: volume 18.55 Å³/atom (293 K, diffraction)."], "structure": {"origin_choice": 2, "cell": {"a": 3.881, "c": 26.481}, "sites": [["Nd", "2c", 0.25, 0.25, 0.0471], ["Nd", "2c", 0.25, 0.25, 0.709], ["Te", "2c", 0.25, 0.25, 0.2056], ["Te", "2c", 0.25, 0.25, 0.3867], ["Br", "2c", 0.25, 0.25, 0.5488], ["Br", "2c", 0.25, 0.25, 0.8916], ["O", "2a", 0.75, 0.25, 0], ["O", "2c", 0.25, 0.25, 0.2803], ["O", "4f", 0.75, 0.25, 0.2239], ["O", "4f", 0.75, 0.25, 0.3518]], "relaxed_in": "r²SCAN+rVV10", "before_relaxation": {"source": "a calculated one from the Materials Project", "space_group": "P4/nmm", "origin_choice": 2, "cell": {"a": 3.926, "c": 27.937}, "sites": [["Nd", "2c", 0.25, 0.25, 0.0443], ["Nd", "2c", 0.25, 0.25, 0.7111], ["Te", "2c", 0.25, 0.25, 0.2072], ["Te", "2c", 0.25, 0.25, 0.3806], ["Br", "2c", 0.25, 0.25, 0.5559], ["Br", "2c", 0.25, 0.25, 0.8961], ["O", "2a", 0.75, 0.25, 0], ["O", "2c", 0.25, 0.25, 0.2786], ["O", "4f", 0.75, 0.25, 0.2248], ["O", "4f", 0.75, 0.25, 0.3471]]}}, "notes_on_the_results": {"notes": ["DFT reaches this structure both by itself and after a learned potential has taken the relaxation's first steps. No distortion of lower symmetry was looked for, except any that an order of spins or orbitals brings, so the crystal may be unstable against one.", "With a gap as narrow as this crystal's, r²SCAN+rVV10 can put the wrong valley lowest, as it does in Ge.", "Through its 4 Br and 4 O, Nd1 shares faces with 4 Nd, edges with 4 Nd, and corners with 4 Nd. Through its 12 O, Nd2 shares faces with 4 Nd and 4 Te, edges with 4 Te, and corners with 4 Nd. Through its 5 O, Te1 shares faces with 4 Nd, and corners with 4 Te (Te–O–Te 152°). Through its 4 Br and 4 O, Te2 shares faces with 4 Te, edges with 4 Nd, and corners with 4 Te.", "The strongest bonds, judged by their lengths, form layers, and the shortest contact between those is Br–O at 3.62 Å.", "The formation energy is relative to double hcp Nd, trigonal Te, solid Br₂ and O₂ molecules.", "Another structure of this formula, one built by analogy with a form of HoTeClO₃, in space group Pnma, lies 85 meV per atom below the crystal. That structure has a formation energy of −2.211 eV per atom and 21.5 Å³ per atom, and is listed with 24 atoms in its primitive cell. On its own mesh of k-points, that structure's gap is 4.2 eV in r²SCAN+rVV10.", "No moments survive from a start with parallel spins.", "The band gap is indirect, from a point near k = (0.24, 0.24, 0) to Γ. The least direct gap lies at Γ. Here k is in the reciprocal axes of the conventional cell.", "In VASP's r²SCAN, the gap with spin–orbit coupling is 0.51 eV, against 0.54 eV without it.", "At its size, the gap in r²SCAN+rVV10 is typically 20 to 40% too narrow, by our tests, and can be under half the real one."]}, "run_times": {"relaxation_and_ground_state": ["The learned potential PET-OMat, first guess at the structure, which DFT may not use (24 atoms): 11 s on 4 vCPUs (AMD EPYC).", "Our DFT code, r²SCAN+rVV10 single point, 2 runs (24 atoms, 32 k-points, spin-polarised): 30 to 33 s each on 4 vCPUs (AMD EPYC).", "Our DFT code, r²SCAN+rVV10 single point, 2 runs (24 atoms, 256 k-points): 11 to 16 s each on 16 vCPUs (AMD EPYC).", "Our DFT code, r²SCAN+rVV10 relaxation, 4 runs (24 atoms): from 11 s (64 k-points, 2 steps) to 22 s (64 k-points, 9 steps) on 16 vCPUs (AMD EPYC), summing to 63 s.", "Our DFT code, r²SCAN+rVV10 single point with band energies, 2 runs (24 atoms, 64 k-points): 10 s (bands at 15 k-points) and 13 s (bands at 63 k-points) on 16 vCPUs (AMD EPYC)."]}}